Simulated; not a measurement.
{"material": "amorphous SiO₂/largely crystalline HfO₂ with an oxide layer of 50% Ac and 50% Sn", "family": "dipole layers between amorphous silica and largely crystalline hafnia", "design": {"dopant": "Ac", "codopant": "Sn", "share": 50}, "added_cations_1e14_per_cm2": {"Ac": 3.63, "Sn": 3.63}, "method": "Learned potentials made this structure. NEP89 quenched the two films, and PET-MAD relaxed them, and then, with every mass set to 25 u, melted the middle of the stack at 5000 K, held it at 3200 K for 4.5 ps, cooled it to 1400 K in 9 ps and then to 100 K, and relaxed it. r²SCAN at 500 eV (PAW, Γ point, dipole correction) then relaxed it for up to 12 steps, towards 0.12 eV/Å. Atoms tagged 0 stayed where the potentials put them, and those tagged 2 moved as one body. The undoped stacks' and crystalline oxides' values were calculated beforehand in the DFT code, with the same PAW files. A threshold shift is the vacuum step of a blank, which is the same stack with a layer of HfO₂, less this stack's.", "check_against_measurements": "This method missed its check: for six elements, differences between mean shifts were 0.32 V off, where 0.25 was allowed and predicting no change gives 0.44. That supports a large change's direction, and not its size. The other quantities are unchecked. No measured shift was compared for Ac. No measured shift was compared for Sn.", "limits": "There is no silicon channel, gate metal or fixed charge, and the layer was put at the interface by hand. The potentials have no explicit long-range electrostatics. PET-MAD's energies favour large dipoles more than r²SCAN's do, so it probably exaggerates differences between layers. The slab's free faces can set its gap. The melt's height is fixed by an assumed volume for each oxide, which the added thickness mostly repeats.", "note": "This is one small glass. Its step scatters from glass to glass by 0.6 to 1.2 V, depending on the layer, so only the mean of many is a prediction. A state's shares are as the DFT code divides it among the atoms, and another division would give other shares.", "zero_of_the_shifts": "The blank only adds HfO₂ to HfO₂, which should shift nothing, yet its vacuum step lies 0.26 ± 0.05 V from that of the stack with no layer, for an unknown cause. So the zero of these shifts is unsure by about that much, and those from the blank were mostly more negative than the measured ones.", "threshold_shift_of_all_cells_V": {"mean": -0.503, "standard_error": 0.077, "cells": 111, "mean_from_the_stack_with_no_layer": -0.244}, "r2SCAN": {"vacuum_step_hafnia_less_silica_eV": 0.011, "slab_gap_eV": 2.518, "highest_filled_state_shares": {"O": 0.95, "Si": 0.0, "Hf": 0.04, "Sn": 0.0, "Ac": 0.0}, "lowest_empty_state_shares": {"O": 0.59, "Si": 0.03, "Hf": 0.04, "Sn": 0.3, "Ac": 0.03}, "threshold_shift_V": -0.807, "largest_force_left_eV_per_angstrom": 0.113, "dopants": {"Ac": {"effective_coordination_number": 5.72, "oxygen_bond_angstrom": 2.531, "share_of_its_oxygens_on_Si": 0.14, "share_of_its_oxygens_on_Hf": 0.73}, "Sn": {"effective_coordination_number": 4.51, "oxygen_bond_angstrom": 2.009, "share_of_its_oxygens_on_Si": 0.38, "share_of_its_oxygens_on_Hf": 0.5}}, "Si_O_Si_bridges": 44, "oxygens_on_one_Si": 8, "O_O_bonds": 0}, "structure_from_the_learned_potentials": {"cell_angstrom": [10.5, 10.5, 29.0], "elements": "O Si O O Si O O O Si O O O Si Si O O Si O O Si Si Si O O O O O O O Si Si O O Si O Si Si O Si O O O O O O O Si O O Si O Si O Si O Si O O O Si O O O Si O O Si Si O O O O O O Hf O O Hf O Hf O Hf O O Hf O O O O O O Hf O O Hf Hf O O Hf O Hf O O O O O O Hf Hf Hf O Hf O Hf Hf O Hf O O O O Hf O O O Hf Hf O O Hf O O O Hf O O Hf O O O Hf O O O O O O O O Sn O Ac Ac Sn O O Ac O O O Ac Sn O O Sn O", "tags": "1110100111100111100000000110110111001101000010001111101001101001000010112221222212112121221121211111221121111122211211221122122112221211122212211111111111111111111111", "positions_angstrom": [[0.061, 8.312, 12.858], [9.544, 9.281, 12.038], [5.951, 6.146, 8.944], [5.727, 4.44, 7.097], [4.354, 7.728, 13.252], [9.86, 3.636, 5.698], [4.069, 10.345, 7.436], [7.318, 7.998, 10.166], [1.793, 2.653, 12.757], [6.963, 3.931, 9.55], [5.746, 7.668, 12.317], [3.89, 1.062, 5.094], [5.192, 7.603, 5.882], [5.973, 1.173, 10.942], [0.603, 4.995, 9.675], [3.236, 5.683, 8.872], [1.642, 6.052, 9.013], [2.062, 2.992, 5.446], [9.553, 6.292, 5.856], [6.739, 4.906, 8.255], [4.602, 10.347, 5.891], [10.162, 10.208, 6.323], [0.714, 2.523, 7.634], [4.682, 3.587, 5.009], [3.867, 2.398, 7.352], [8.697, 5.825, 14.577], [3.016, 1.229, 9.445], [0.279, 1.008, 5.526], [8.895, 2.27, 8.801], [8.491, 8.637, 9.198], [3.622, 2.554, 5.732], [1.583, 7.304, 10.032], [5.158, 1.994, 12.085], [6.743, 8.669, 11.543], [6.201, 0.14, 6.058], [4.479, 6.776, 8.725], [2.772, 8.157, 10.709], [0.546, 1.311, 10.061], [4.22, 1.172, 8.378], [2.177, 9.648, 10.707], [7.399, 4.626, 5.121], [4.439, 8.884, 5.184], [8.222, 4.952, 7.568], [5.248, 6.187, 5.087], [5.507, 1.327, 9.369], [1.017, 6.368, 7.563], [5.783, 4.693, 5.505], [9.318, 7.638, 8.191], [10.067, 5.684, 12.242], [0.081, 4.623, 11.156], [4.569, 1.284, 15.459], [1.985, 0.723, 10.544], [9.838, 0.313, 12.47], [8.778, 4.847, 6.022], [6.024, 10.099, 11.288], [7.301, 9.563, 6.561], [8.658, 9.953, 5.782], [1.302, 3.727, 11.691], [4.494, 6.331, 14.043], [10.303, 7.266, 6.947], [7.47, 1.819, 10.992], [10.142, 0.188, 7.878], [4.367, 7.405, 7.252], [8.135, 2.922, 10.033], [7.586, 9.566, 8.164], [0.325, 8.695, 6.293], [10.347, 1.604, 8.645], [0.586, 2.57, 6.018], [9.165, 3.768, 10.971], [6.732, 8.081, 6.159], [9.5, 9.236, 10.363], [4.133, 7.952, 9.805], [8.716, 9.5, 21.976], [5.216, 6.777, 22.175], [1.717, 8.252, 23.561], [8.121, 8.352, 18.034], [3.458, 1.856, 23.985], [10.463, 0.415, 22.455], [5.209, 4.248, 21.979], [10.463, 5.664, 22.462], [1.206, 5.592, 14.99], [5.218, 8.251, 23.566], [3.57, 5.424, 20.383], [2.197, 2.023, 16.691], [6.964, 0.413, 22.462], [10.315, 8.359, 19.715], [6.962, 1.853, 23.99], [6.956, 10.45, 20.226], [10.466, 9.547, 23.928], [1.714, 6.777, 22.173], [0.712, 2.495, 13.948], [8.632, 4.074, 19.853], [1.713, 1.528, 22.169], [10.371, 0.337, 20.37], [8.71, 3.0, 23.566], [1.524, 9.706, 19.823], [4.585, 0.246, 17.938], [2.327, 8.072, 19.026], [8.832, 9.713, 19.72], [5.201, 5.44, 18.275], [1.71, 2.999, 23.562], [6.969, 9.547, 23.938], [8.368, 2.876, 14.007], [3.664, 4.036, 16.19], [3.466, 7.107, 23.985], [3.376, 0.037, 20.363], [3.736, 3.008, 19.274], [5.424, 4.027, 19.805], [0.275, 1.672, 17.688], [4.805, 5.665, 15.862], [10.463, 1.852, 23.986], [3.464, 5.664, 22.46], [8.715, 6.778, 22.174], [4.199, 2.25, 17.4], [1.893, 4.087, 19.874], [8.713, 1.53, 22.173], [1.7, 3.689, 15.51], [8.537, 5.432, 18.225], [3.468, 9.55, 23.937], [10.467, 7.105, 23.989], [2.271, 1.32, 12.021], [6.905, 6.697, 18.335], [5.221, 9.498, 21.98], [5.214, 1.526, 22.176], [6.974, 5.614, 20.218], [8.717, 8.251, 23.563], [6.963, 5.663, 22.463], [6.668, 6.153, 16.409], [0.021, 5.097, 20.22], [3.463, 0.414, 22.459], [6.954, 4.296, 23.94], [1.72, 9.498, 21.976], [2.042, 5.317, 18.26], [5.21, 3.001, 23.565], [1.398, 10.375, 17.98], [0.031, 0.472, 15.709], [3.596, 6.642, 18.698], [8.705, 4.25, 21.982], [6.968, 7.103, 23.991], [1.711, 4.248, 21.979], [5.132, 9.869, 19.684], [10.456, 4.295, 23.936], [3.459, 4.298, 23.937], [8.038, 8.822, 12.504], [4.138, 8.977, 14.213], [5.952, 3.072, 17.679], [5.93, 4.037, 14.522], [10.481, 3.362, 16.426], [5.308, 7.978, 19.095], [4.835, 2.489, 13.985], [3.75, 7.162, 16.713], [7.962, 3.706, 16.417], [7.59, 4.896, 12.896], [9.473, 1.248, 14.163], [3.003, 3.262, 13.673], [1.11, 2.463, 19.282], [0.119, 6.722, 18.037], [9.094, 2.786, 18.456], [10.229, 7.987, 15.866], [9.18, 0.218, 17.983], [3.106, 9.734, 16.17], [9.076, 9.575, 16.347], [3.108, 7.648, 12.192], [7.997, 0.104, 15.058], [10.375, 6.761, 14.103], [6.993, 2.992, 20.224]]}, "structure_after_r2SCAN": {"cell_angstrom": [10.5, 10.5, 29.0], "elements": "O Si O O Si O O O Si O O O Si Si O O Si O O Si Si Si O O O O O O O Si Si O O Si O Si Si O Si O O O O O O O Si O O Si O Si O Si O Si O O O Si O O O Si O O Si Si O O O O O O Hf O O Hf O Hf O Hf O O Hf O O O O O O Hf O O Hf Hf O O Hf O Hf O O O O O O Hf Hf Hf O Hf O Hf Hf O Hf O O O O Hf O O O Hf Hf O O Hf O O O Hf O O Hf O O O Hf O O O O O O O O Sn O Ac Ac Sn O O Ac O O O Ac Sn O O Sn O", "tags": "1110100111100111100000000110110111001101000010001111101001101001000010112221222212112121221121211111221121111122211211221122122112221211122212211111111111111111111111", "positions_angstrom": [[0.06, 8.323, 12.779], [9.539, 9.308, 11.997], [5.956, 6.15, 8.933], [5.727, 4.44, 7.097], [4.321, 7.722, 13.167], [9.86, 3.636, 5.698], [4.069, 10.345, 7.436], [7.321, 7.988, 10.144], [1.795, 2.669, 12.708], [6.959, 3.921, 9.537], [5.72, 7.679, 12.236], [3.89, 1.062, 5.094], [5.192, 7.603, 5.882], [5.98, 1.175, 10.9], [0.596, 4.985, 9.631], [3.243, 5.677, 8.868], [1.644, 6.04, 9.003], [2.062, 2.992, 5.446], [9.553, 6.292, 5.856], [6.739, 4.906, 8.255], [4.602, 10.347, 5.891], [10.162, 10.208, 6.323], [0.714, 2.523, 7.634], [4.682, 3.587, 5.009], [3.867, 2.398, 7.352], [8.654, 5.848, 14.472], [3.028, 1.229, 9.448], [0.279, 1.008, 5.526], [8.889, 2.268, 8.753], [8.49, 8.637, 9.192], [3.622, 2.554, 5.732], [1.557, 7.322, 9.968], [5.161, 2.03, 12.005], [6.736, 8.682, 11.511], [6.201, 0.14, 6.058], [4.479, 6.776, 8.725], [2.746, 8.157, 10.662], [0.553, 1.317, 10.048], [4.22, 1.172, 8.378], [2.159, 9.647, 10.673], [7.399, 4.626, 5.121], [4.439, 8.884, 5.184], [8.222, 4.952, 7.568], [5.248, 6.187, 5.087], [5.529, 1.335, 9.319], [1.017, 6.368, 7.563], [5.783, 4.693, 5.505], [9.318, 7.638, 8.191], [10.064, 5.703, 12.159], [0.076, 4.614, 11.115], [4.532, 1.333, 15.362], [1.987, 0.723, 10.54], [9.84, 0.338, 12.397], [8.778, 4.847, 6.022], [6.012, 10.102, 11.228], [7.301, 9.563, 6.561], [8.658, 9.953, 5.782], [1.307, 3.714, 11.61], [4.482, 6.313, 13.918], [10.303, 7.266, 6.947], [7.49, 1.783, 10.94], [10.142, 0.188, 7.878], [4.367, 7.405, 7.252], [8.139, 2.905, 10.002], [7.586, 9.566, 8.164], [0.325, 8.695, 6.293], [10.347, 1.604, 8.645], [0.586, 2.57, 6.018], [9.17, 3.752, 10.918], [6.732, 8.081, 6.159], [9.496, 9.261, 10.323], [4.117, 7.975, 9.762], [8.65, 9.58, 21.825], [5.15, 6.857, 22.024], [1.651, 8.331, 23.41], [8.088, 8.424, 17.893], [3.392, 1.935, 23.834], [10.397, 0.495, 22.304], [5.143, 4.328, 21.827], [10.397, 5.744, 22.311], [1.202, 5.649, 14.844], [5.152, 8.33, 23.414], [3.505, 5.526, 20.226], [2.149, 2.08, 16.581], [6.898, 0.493, 22.311], [10.247, 8.447, 19.631], [6.896, 1.933, 23.839], [6.891, 10.524, 20.082], [10.4, 9.626, 23.777], [1.648, 6.856, 22.022], [0.698, 2.531, 13.875], [8.564, 4.15, 19.716], [1.647, 1.607, 22.018], [10.307, 0.43, 20.208], [8.644, 3.08, 23.415], [1.46, 9.764, 19.686], [4.522, 0.333, 17.827], [2.241, 8.158, 18.802], [8.771, 9.804, 19.584], [5.134, 5.538, 18.106], [1.645, 3.079, 23.411], [6.903, 9.626, 23.787], [8.32, 2.889, 13.863], [3.633, 4.08, 16.082], [3.4, 7.187, 23.834], [3.312, 0.088, 20.222], [3.672, 3.082, 19.162], [5.371, 4.11, 19.649], [0.213, 1.751, 17.591], [4.765, 5.725, 15.773], [10.397, 1.932, 23.835], [3.398, 5.744, 22.309], [8.649, 6.857, 22.023], [4.145, 2.323, 17.302], [1.844, 4.171, 19.728], [8.647, 1.61, 22.022], [1.667, 3.751, 15.428], [8.436, 5.491, 18.093], [3.402, 9.629, 23.785], [10.401, 7.184, 23.838], [2.273, 1.307, 12.017], [6.834, 6.784, 18.188], [5.155, 9.578, 21.829], [5.148, 1.606, 22.025], [6.891, 5.7, 20.073], [8.651, 8.33, 23.412], [6.897, 5.742, 22.312], [6.617, 6.282, 16.264], [-0.041, 5.184, 20.071], [3.397, 0.493, 22.308], [6.888, 4.375, 23.788], [1.654, 9.578, 21.824], [1.99, 5.372, 18.093], [5.144, 3.081, 23.413], [1.316, 10.458, 17.862], [0.01, 0.489, 15.585], [3.527, 6.728, 18.534], [8.639, 4.33, 21.83], [6.902, 7.183, 23.839], [1.645, 4.328, 21.828], [5.073, 9.94, 19.548], [10.39, 4.375, 23.784], [3.393, 4.378, 23.785], [8.033, 8.846, 12.46], [4.072, 8.993, 14.072], [5.885, 3.171, 17.611], [5.904, 4.077, 14.434], [10.429, 3.404, 16.29], [5.237, 8.055, 18.953], [4.834, 2.528, 13.906], [3.679, 7.218, 16.547], [7.931, 3.808, 16.277], [7.52, 4.937, 12.768], [9.44, 1.295, 14.078], [3.009, 3.303, 13.585], [1.062, 2.545, 19.161], [0.032, 6.786, 17.969], [9.034, 2.856, 18.337], [10.178, 8.036, 15.732], [9.11, 0.297, 17.833], [2.986, 9.809, 16.054], [9.037, 9.619, 16.231], [3.075, 7.575, 12.108], [7.967, 0.099, 14.909], [10.324, 6.784, 14.027], [6.93, 3.085, 20.121]]}, "run_times": ["melt and quench of 2 cells with the learned potential PET-MAD, 64 runs (166 atoms): 2,729 to 7,114 s each on 4 vCPUs (AMD EPYC, Intel Xeon).", "r²SCAN relaxation, 127 runs (166 atoms): 375 to 3,554 s each on 16 vCPUs (AMD EPYC, Intel Xeon).", "HSE06 single point, 3 runs (166 atoms): 745 to 1,917 s each on 16 vCPUs (AMD EPYC, Intel Xeon)."]}